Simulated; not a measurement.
{"formula": "MgCdSn2As4", "space_group": "I-4", "property": "point defect", "of": {"defect": "In on Cd's site"}, "method": {"name": "DD-RSH-CAM supercell at one k-point, with the atoms held where r²SCAN+rVV10 left them after a search in PBEsol, and corrected for its size", "program": "VASP 6.6.1, with our DFT code for the band gap and the permittivities, and pydefect 0.10.1 for the correction", "known_error": "Seventeen donors' levels were 0.19 eV from measured ones on average, but the six deeper than 0.1 eV were 0.4 off and the worst 1.7."}, "notes": ["Charges from +1 to −1 were calculated, in a supercell of 48 atoms whose images lie 11.3 Å apart. There, at one mean-value k-point, away from Γ, VASP relaxed eleven defect structures with PBEsol, and then, with r²SCAN+rVV10, the best at each charge that the defect held. A relaxation stops, often at its first step in the second functional, once it is predicted to gain under 4 meV more in the first or 8 meV in the second, and that gain is counted. One that runs out of steps may have up to 50 meV left. The size correction (after Kumagai and Oba) uses a static permittivity of 13.8 to 14.3 by axis.", "Only the nearest neighbours are listed, so longer bonds may be left out.", "A shallow level's depth isn't the hybrid's own, since the model takes its mass and permittivity from the study in r²SCAN."], "caution": "Some of these results are doubtful; see the notes after them.", "values": {"host_band_gap_eV": 0.95, "stable_charges": [1, 0], "further_charges_may_be_stable": true, "transition_levels": [{"charges": "+1/0", "above_valence_band_eV": 0.95, "below_conduction_band_eV": 0.0, "kind": "shallow donor"}]}, "structure": {"cell": {"a": 6.094, "c": 11.909}, "sites": [["Mg", "2a", 0, 0, 0], ["Cd", "2c", 0, 0.5, 0.25], ["Sn", "2b", 0, 0, 0.5], ["Sn", "2d", 0, 0.5, 0.75], ["As", "8g", 0.2469, 0.2521, 0.8765]], "relaxed_in": "r²SCAN+rVV10", "starting_structure": "a calculated one from the Open Quantum Materials Database"}, "ground_state": {"method": "r²SCAN+rVV10", "program": "our DFT code", "energy_above_hull_meV_per_atom": 0, "magnetic_order": "none"}, "notes_on_the_results": {"notes": ["VASP then ran DD-RSH-CAM on two of the defect's structures and on the perfect cell, with the atoms held. Those are the states that were stable in r²SCAN or might become so, and the hybrid hasn't tested any other charge. The valence-band top is the perfect cell's highest level, moved by r²SCAN's step from its k-point to the true top, and the gap of 0.9 eV is DD-RSH-CAM's by our DFT code. These values leave out spin–orbit coupling, which narrows the ground state's gap by 0.08 eV. DD-RSH-CAM's share of exact exchange falls from 100% at short range to 9% at long range, which is the inverse of the crystal's electronic permittivity, and is half way between at 0.4 Å.", "As the Fermi level rises through the gap, the defect's charge goes from +1 to 0. (+1/0) is shallow: no deeper state of its electron was found, and a hydrogen-like model with a calculated band mass of 0.077 free-electron masses binds it by under 0.01 eV. No negative state was found to be stable in the gap.", "Counting from the valence-band top, the study from r²SCAN+rVV10's energies, in HSE06's gap of 0.8 eV, has (+1/0) shallow, under 0.01 eV from the conduction-band bottom by a hydrogen-like model.", "At a charge of +1, it has 4 As at 2.65 Å, where Cd had 4 As at 2.65 Å.", "At a charge of −1 the extra electrons spread widely from each of the search's usual starting structures that settled in PBEsol, whose conduction band lies too low. So four distorted starting structures were relaxed again at a k-point where that band lies 0.30 eV higher. The lowest structure that kept those electrons localised was relaxed in r²SCAN+rVV10 at the usual k-point, but gave no such state there. A DX centre isn't ruled out.", "The remaining notes are on the crystal's structure and ground state.", "At its size, the gap in r²SCAN+rVV10 is typically 20 to 40% too narrow, by our tests, and can be under half the real one."]}, "run_times": {"this_property": ["Our DFT code, r²SCAN DFPT permittivity and Born charges with their ground state (8 atoms, 200 k-points, further k-points of its own for the field's response): 1.8 min on 16 vCPUs (AMD EPYC).", "Our DFT code, RPA@r²SCAN dielectric matrix at one q-point with its ground state (8 atoms, 4 k-points, 922 empty bands, 150 eV screening cutoff): 28 s on 16 vCPUs (AMD EPYC).", "Our DFT code, DD-RSH-CAM single point (8 atoms, 75 k-points): 64 s on 16 vCPUs (AMD EPYC).", "Our DFT code, r²SCAN single point, 2 runs (8 atoms): 11 s (4×4×4 k-mesh) and 19 s (200 k-points) on 4 vCPUs (AMD EPYC).", "Our DFT code, r²SCAN single point with band energies, 3 runs (8 atoms, 5×5×5 k-mesh): from 12 s (bands at 3 k-points) to 30 s (bands at 97 k-points) on 4 vCPUs (AMD EPYC), summing to 56 s.", "Our DFT code, HSE06 single point (8 atoms, 75 k-points): 43 s on 16 vCPUs (AMD EPYC).", "Our DFT code, r²SCAN DFPT Γ-point phonons, permittivity and Born charges with their ground state (8 atoms, 200 k-points, further k-points of its own for the field's response): 2.8 min on 16 vCPUs (AMD EPYC).", "pydefect, finite-size charge corrections, 14 runs: 2 to 3 s each on 4 vCPUs, summing to 31 s.", "Its runs, timed or not, include those on the perfect crystal, and the semilocal search for the defect's structures."]}}